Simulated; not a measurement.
{"formula": "Ag2InGaS4", "space_group": "I-4", "property": "point defect", "of": {"defect": "Si on Ga's site"}, "method": {"name": "r²SCAN supercell at one k-point, searched from several starting structures in PBEsol, corrected for its size, and set against HSE06's band edges", "program": "VASP 6.6.1, with our DFT code for the band edges and the permittivity, and pydefect 0.10.1 for the correction", "known_error": "Twenty donors' levels were 0.15 eV from measured ones on average, but the seven deeper than 0.1 eV were 0.4 off and the worst 1.4; formation energies were 0.5 eV off for Schottky and Frenkel pairs, nearly all in halides, and a like calculation of neutral oxygen vacancies was 0.8 eV off."}, "notes": ["Charges from +1 to −1 were calculated, in a supercell of 48 atoms whose images lie 10.7 Å apart. There, at one mean-value k-point, away from Γ, VASP relaxed nine defect structures with PBEsol, and then, with r²SCAN, the best at each charge that the defect held. A relaxation stops, often at its first step in the second functional, once it is predicted to gain under 4 meV more in the first or 8 meV in the second, and that gain is counted. One that runs out of steps may have up to 50 meV left. The size correction (after Kumagai and Oba) uses a static permittivity of 9.3 to 9.5 by axis.", "Only the nearest neighbours are listed, so longer bonds may be left out.", "The remaining notes are on the crystal's structure and ground state.", "r²SCAN puts Cu's and Ag's filled d levels too high, so such a compound's gap is typically 0.6 to 1.1 eV too narrow, and can close."], "caution": "Some of these results are doubtful; see the notes after them.", "values": {"host_band_gap_eV": 1.83, "stable_charges": [1, 0], "transition_levels": [{"charges": "+1/0", "above_valence_band_eV": 1.8, "below_conduction_band_eV": 0.03, "kind": "shallow donor"}], "formation_energy_with_fermi_level_at_valence_band_top_eV": {"+1": -0.67, "0": 1.13}, "formation_energy_with_fermi_level_in_mid_gap_eV": 0.24, "growth_for_these_energies": {"favours_the_defect": "most", "chemical_potentials_from_elements_at_0_K_eV": {"Si": -1.42, "Ga": -1.53}, "in_equilibrium_with": ["elemental Ag", "solid AgGaS₂ from the Materials Project", "solid AgInS₂ from the Materials Project", "solid Ag₂In₂SiS₆ from the Materials Project"]}}, "structure": {"cell": {"a": 5.823, "c": 10.873}, "sites": [["Ag", "2a", 0, 0, 0], ["Ag", "2c", 0, 0.5, 0.25], ["In", "2b", 0, 0, 0.5], ["Ga", "2d", 0, 0.5, 0.75], ["S", "8g", 0.2244, 0.2653, 0.6316]], "relaxed_in": "r²SCAN", "starting_structure": "a calculated one from the Materials Project"}, "ground_state": {"method": "r²SCAN", "program": "our DFT code", "energy_above_hull_meV_per_atom": 0, "magnetic_order": "none"}, "notes_on_the_results": {"notes": ["Aligned by the mean electrostatic potential, HSE06's valence-band top lies 0.48 eV below r²SCAN's, and its conduction-band bottom 0.20 eV above r²SCAN's, whose gap is 1.15 eV with the supercell's settings. Unless it is said below, a deep level stays put while those edges move, so its depth changes by that edge's shift.", "The level (+1/0) is shallow: no deeper state of its electron was found by a search that began in PBEsol, and a hydrogen-like model with a calculated band mass of 0.17 free-electron masses binds it by roughly 0.027 eV.", "At a charge of +1, it has 4 S at 2.14 Å, where Ga had 4 S at 2.29 Å.", "At a charge of −1 the extra electrons spread widely from each of the search's usual starting structures that settled in PBEsol, whose conduction band lies too low. So three distorted starting structures were relaxed again at a k-point where that band lies 0.54 eV higher. The lowest structure that kept those electrons localised was relaxed in r²SCAN at the usual k-point, and kept them there too.", "With the Fermi level at the valence-band top, the formation energy is 4.18 eV at a charge of −1. By these runs that charge is never stable, and in a larger cell the defect may not keep it.", "With the Fermi level less than 0.67 eV above the valence-band top its energy is below zero, so it would form until it had pushed the Fermi level back."]}, "run_times": {"this_property": ["Our DFT code, r²SCAN single point (8 atoms, 4×4×4 k-mesh): 6 s on 4 vCPUs (AMD EPYC).", "Our DFT code, HSE06 single point (8 atoms, 75 k-points): 30 s on 16 vCPUs (AMD EPYC).", "Our DFT code, r²SCAN single point with band energies (8 atoms, 5×5×5 k-mesh, bands at 4 k-points): 7 s on 4 vCPUs (AMD EPYC).", "Our DFT code, r²SCAN DFPT Γ-point phonons, permittivity and Born charges with their ground state (8 atoms, 128 k-points, 9×9×9 k-mesh for the density and further k-points of its own for the field's response): 80 s on 16 vCPUs (AMD EPYC).", "pydefect, finite-size charge corrections, 10 runs: 2 to 3 s each on 4 vCPUs, summing to 24 s.", "Its runs, timed or not, include those on the perfect crystal, and any on an element, but not those behind its hull of competing phases."]}}